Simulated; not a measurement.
{"material": "I4₁md NbAs(001) on I4/mcm Ni₂B(110)", "family": "joints between two conductors", "design": {"substrate": "Ni2B", "film": "NbAs", "fit": 1}, "method": "One abrupt interface between two stoichiometric slabs in vacuum, at 0 K, with the film strained to the substrate. Indices are on the axes of each space group's standard setting. Each crystal was relaxed beforehand in r²SCAN+rVV10 in VASP. The learned potential PET-MAD ranked its faces and endings, and with D3 chose the arrangement, and but for magnetic metals and some other magnets set the film's thinning and inner displacements and each slab's far face, which DFT holds as they are. On earlier builds of our DFT code (PAW, 480 eV, dipole correction), r²SCAN+rVV10 first relaxed up to 6 Å on each side of the interface, and the same atoms of each slab alone, for up to three pairs of endings. The reported pair is the one that then had the highest work of separation less the cost of its two cuts, which is the potential's less what the bare slabs gain in DFT. The (001) of NbAs is cut with its metal outermost. Wherever its bare slab's outer plane isn't yet wholly of As, the method starts that slab again with its outer bilayer slid and turned over, so that each Nb lies over an atom of As in the next bilayer, and each As over one of Nb. The film is then joined to the substrate again. PET-MAD, with D3, tries 48 placings of the two relaxed slabs as rigid bodies, and r²SCAN+rVV10 relaxes the best. That cell ends 1.22 J/m² above the first, so the first is reported. In the reported joined cell, NbAs's outer plane is still wholly of Nb. The other bare slab is the search's own, and may not be its lowest.", "check_against_measurements": {"summary": "The works were compared with published values for 30 pairs. The 6 pairs of solid elements, whose values rest on estimated surface energies, were 0.27 J/m² off (root mean square), but the 24 of a metal on a carbide, nitride or boride, mostly measured as liquid drops and then raised by 28% (the median by which the solid metals' calculated surface energies exceed their liquids' measured surface tensions), were 1.3 J/m² too high on average, and their differences hardly beat predicting none (1.15 against 1.26 J/m²). The work functions of 41 faces, nearly all of elements, were 0.31 eV off, and 0.11 eV too low on average. Works between other compounds, and the distance, are unchecked. About a fifth of the library was added after this comparison: most of its magnets, ordered alloys and semimetals, every crystal of over 24 atoms, and those with Pr, Nd or a noble gas.", "properties": {"work of separation": {"bar": "missed, with an error in a change of 1.18 J/m², against a bar of 0.45 and 1.44 for predicting no change", "least_change_taken_as_resolved": "1.45 J/m²"}, "contact potential": {"bar": "missed, with an error in a change of 0.41 eV, against a bar of 0.30 and 0.82 for predicting no change", "least_change_taken_as_resolved": "0.45 eV"}}}, "warnings": ["Nothing tests how far the two crystals would react in time, or whether this interface could be grown. Other faces, endings or oxygen contents can give very different values."], "caution": "Some of these results are doubtful; see the notes after them.", "substrate": {"formula": "Ni2B", "space_group": "I4/mcm", "lattice_lengths_A": [4.922, 4.922, 4.195], "face": "(110)", "cells_in_the_ending": 1, "outer_planes_before_relaxing": "Ni, B₂ at 0.6 Å, Ni at 1.1 Å, Ni₂ at 2.3 Å", "on_the_relaxed_bare_face": "each element's outermost atom lies at a depth of 0.0 Å for Ni and 0.5 Å for B", "bare_work_function_eV": 4.76}, "film": {"formula": "NbAs", "space_group": "I4_1md", "lattice_lengths_A": [3.454, 3.454, 11.718], "face": "(001)", "cells_in_the_ending": 1, "outer_planes_before_relaxing": "Nb, As at 1.0 Å, Nb at 2.9 Å", "on_the_relaxed_bare_face": "each element's outermost atom lies at a depth of 0.0 Å for As and 1.0 Å for Nb", "note": "The lattice lengths are the unstrained crystal's, and the bare levels the strained film's.", "bare_work_function_eV": 4.49}, "fit": "6 cells of NbAs(001) on 5 of Ni₂B(110), with [100] along [1-10], in 73.0 Å² and 168 atoms; the film is strained by +1.2% and +0.8% in the plane and −0.8% along its normal", "values": {"work_of_separation_J_per_m2": 3.02, "shortest_distance_across_A": 2.3, "contact_potential_eV": -0.26}, "standard_errors": {"work_of_separation_J_per_m2": 0.04, "shortest_distance_across_A": 0.05}, "definitions": {"work_of_separation_J_per_m2": "The energy to part the interface into two relaxed slabs, with the film still strained.", "shortest_distance_across_A": "The shortest distance between an atom of the substrate and one of the film.", "contact_potential_eV": "The film's work function less the substrate's, on the bare faces that join.", "standard_errors": "Rough allowances for tied endings, a field in a slab, charge in r²SCAN's bands or a semimetal's gap on the k-mesh. They aren't statistical, and leave out the method's own error."}, "search": ["the learned potential PET-MAD, with D3's dispersion, relaxed 32 placings of 2 pairs of endings, and has a work of separation of 4.91 J/m² for this one, against its own bare slabs", "Ni₂B ends, before relaxing and in one cell of its face, in Ni, B₂ at 0.6 Å, Ni at 1.1 Å, Ni₂ at 2.3 Å", "NbAs ends, before relaxing and in one cell of its face, in Nb, As at 1.0 Å, Nb at 2.9 Å"], "other_endings": ["ranked 0.09 J/m² behind, before the first pair was started again, was the pair with Ni₂B ending in Ni₂, Ni at 1.2 Å, B₂ at 1.7 Å, Ni at 2.3 Å", "only the first pair of endings was started again, so the others' values aren't given", "another pair of endings tied with the first, in that ranking or in the potential's alone"], "bonding": "shortest distance across 2.30 Å (Nb–B, the film's atom first); contacts within 1.17 times their covalent radii and 0.7 Å of both atoms' shortest: Nb–B 13.7 per nm² at 2.30–2.56 Å, As–Ni 4.1 per nm² at 2.41–2.60 Å, Nb–Ni 16.4 per nm² at 2.56–2.86 Å", "structure": {"cell_A": [[-5.962, 3.593, 0.0], [-8.394, -7.186, 0.0], [0.0, 0.0, 38.4]], "symbols": "Ni Ni Ni B B Ni Ni Ni Ni B B Ni Ni Ni Ni B B Ni Ni Ni Ni B B Ni Ni Ni Ni B B Ni Ni Ni Ni B B Ni Ni Ni Ni B B Ni Ni Ni Ni B B Ni Ni Ni Ni B B Ni Ni Ni Ni B B Ni Ni Ni Ni B B Ni Ni Ni Ni B B Ni Ni Ni Ni B B Ni Ni Ni Ni B B Ni Ni Ni Ni B B Ni Ni Ni Ni B B Ni Ni Ni Ni B B Ni Ni Ni Ni B B Ni Ni Ni Ni B B Ni Ni Ni Ni B B Ni As Nb As Nb As Nb As Nb As Nb As Nb As Nb As Nb As Nb As Nb As Nb As Nb As Nb As Nb As Nb As Nb As Nb As Nb As Nb As Nb As Nb As Nb As Nb As Nb", "substrate_atoms": 120, "positions_from_the_learned_potential_A": [[-5.74, -3.89, 7.3], [-9.69, -1.5, 7.3], [-7.72, -2.69, 8.23], [-9.75, -2.69, 8.89], [-8.67, -0.9, 8.9], [-10.7, -0.9, 9.5], [-8.72, -2.09, 10.63], [-6.72, -3.3, 10.63], [-10.7, -0.9, 11.81], [-8.67, -0.9, 12.37], [-9.75, -2.69, 12.37], [-7.72, -2.69, 12.94], [-5.74, -3.89, 14.11], [-9.7, -1.5, 14.11], [-7.72, -2.71, 15.3], [-9.75, -2.69, 15.88], [-8.68, -0.94, 15.84], [-10.7, -0.9, 16.46], [-8.72, -2.08, 17.64], [-6.71, -3.28, 17.63], [-10.71, -1.01, 18.83], [-8.61, -0.75, 19.31], [-9.78, -2.74, 19.3], [-7.84, -2.52, 20.01], [-7.64, -0.29, 7.3], [-5.63, -1.5, 7.3], [-3.65, -2.69, 8.23], [-5.69, -2.69, 8.89], [-4.61, -0.9, 8.9], [-6.64, -0.9, 9.5], [-4.66, -2.09, 10.63], [-8.61, 0.3, 10.63], [-6.64, -0.9, 11.81], [-4.61, -0.9, 12.37], [-5.69, -2.69, 12.37], [-3.66, -2.69, 12.94], [-7.64, -0.29, 14.11], [-5.63, -1.5, 14.11], [-3.67, -2.71, 15.27], [-5.7, -2.7, 15.85], [-4.62, -0.9, 15.83], [-6.65, -0.9, 16.45], [-4.69, -2.05, 17.53], [-8.64, 0.29, 17.51], [-6.49, -0.97, 18.9], [-4.47, -0.7, 19.3], [-5.84, -3.0, 19.58], [-3.75, -2.65, 19.65], [-3.58, -0.29, 7.3], [-7.53, 2.09, 7.3], [-5.55, 0.9, 8.23], [-7.59, 0.9, 8.89], [-6.5, 2.7, 8.9], [-2.57, -0.9, 9.5], [-6.56, 1.5, 10.63], [-4.55, 0.3, 10.63], [-2.57, -0.9, 11.81], [-6.5, 2.69, 12.37], [-7.59, 0.9, 12.37], [-5.55, 0.9, 12.94], [-3.58, -0.29, 14.11], [-7.53, 2.09, 14.11], [-5.56, 0.9, 15.28], [-7.59, 0.89, 15.82], [-6.49, 2.7, 15.84], [-2.57, -0.9, 16.36], [-6.56, 1.47, 17.55], [-4.55, 0.33, 17.55], [-2.57, -0.9, 18.67], [-6.64, 2.51, 19.29], [-7.61, 0.85, 19.22], [-5.57, 0.9, 20.02], [-13.87, -3.89, 7.3], [-11.86, -5.1, 7.3], [-9.88, -6.29, 8.23], [-3.52, 0.9, 8.89], [-10.83, -4.49, 8.9], [-12.87, -4.49, 9.5], [-10.89, -5.68, 10.63], [-8.88, -6.89, 10.63], [-4.47, 2.69, 11.81], [-10.83, -4.49, 12.37], [-3.52, 0.9, 12.37], [-1.49, 0.9, 12.94], [-5.48, 3.3, 14.11], [-11.86, -5.1, 14.11], [-9.87, -6.28, 15.27], [-3.52, 0.91, 15.82], [-10.82, -4.46, 15.84], [-12.86, -4.49, 16.44], [-10.87, -5.68, 17.51], [-0.46, 0.25, 17.55], [-4.6, 2.73, 18.88], [-10.88, -4.62, 19.31], [-3.5, 0.95, 19.22], [-9.8, -6.33, 19.67], [-9.81, -3.89, 7.3], [-7.8, -5.1, 7.3], [-11.78, -2.69, 8.23], [-7.85, -6.29, 8.89], [-6.77, -4.49, 8.9], [-8.8, -4.49, 9.5], [-6.82, -5.68, 10.63], [-10.78, -3.3, 10.63], [-8.8, -4.49, 11.81], [-6.77, -4.49, 12.37], [-7.85, -6.29, 12.37], [-11.78, -2.69, 12.94], [-9.81, -3.89, 14.11], [-7.8, -5.1, 14.11], [-11.78, -2.68, 15.3], [-7.85, -6.28, 15.85], [-6.77, -4.49, 15.88], [-8.8, -4.49, 16.44], [-6.83, -5.71, 17.61], [-10.79, -3.32, 17.62], [-8.78, -4.41, 18.8], [-6.77, -4.51, 19.25], [-7.72, -6.02, 19.54], [-11.71, -2.88, 20.01], [-7.06, 1.78, 31.1], [-4.67, 2.38, 30.19], [-6.16, 3.28, 28.2], [-5.57, 0.89, 27.24], [-4.68, 2.37, 25.28], [-7.07, 1.79, 24.31], [-2.59, -0.91, 22.33], [-7.93, 0.2, 21.47], [-4.08, -0.01, 31.1], [-1.69, 0.59, 30.19], [-3.18, 1.49, 28.2], [-2.59, -0.91, 27.24], [-1.69, 0.58, 25.29], [-4.07, -0.01, 24.31], [-5.57, 0.89, 22.4], [-5.08, -1.54, 21.46], [-5.89, -3.01, 31.1], [-3.49, -2.41, 30.19], [-4.98, -1.51, 28.2], [-10.36, -0.31, 27.24], [-3.48, -2.39, 25.29], [-5.88, -3.0, 24.37], [-7.38, -2.12, 22.46], [-6.78, -4.5, 21.53], [-8.87, -1.21, 31.1], [-6.47, -0.61, 30.19], [-7.96, 0.29, 28.2], [-7.38, -2.1, 27.24], [-6.46, -0.6, 25.28], [-8.86, -1.21, 24.38], [-10.35, -0.29, 22.45], [-9.77, -2.7, 21.68], [-7.69, -6.0, 31.1], [-11.26, -1.81, 30.19], [-6.79, -4.5, 28.2], [-12.16, -3.3, 27.24], [-11.26, -1.81, 25.3], [-7.69, -6.0, 24.37], [-9.19, -5.11, 22.45], [-6.05, 3.32, 21.46], [-10.67, -4.2, 31.1], [-8.28, -3.6, 30.19], [-9.77, -2.7, 28.2], [-9.18, -5.1, 27.24], [-8.27, -3.6, 25.3], [-10.67, -4.2, 24.38], [-12.15, -3.29, 22.47], [-3.21, 1.58, 21.47]], "relaxed_positions_A": [[-5.74, -3.89, 7.3], [-9.69, -1.5, 7.3], [-7.72, -2.69, 8.23], [-9.75, -2.69, 8.89], [-8.67, -0.9, 8.9], [-10.7, -0.9, 9.5], [-8.72, -2.09, 10.63], [-6.72, -3.3, 10.63], [-10.7, -0.9, 11.81], [-8.67, -0.9, 12.37], [-9.75, -2.69, 12.37], [-7.72, -2.69, 12.94], [-5.74, -3.89, 14.11], [-9.7, -1.5, 14.11], [-7.72, -2.7, 15.3], [-9.75, -2.7, 15.86], [-8.67, -0.9, 15.85], [-10.69, -0.9, 16.45], [-8.71, -2.09, 17.61], [-6.7, -3.29, 17.61], [-10.75, -0.97, 18.83], [-8.73, -0.99, 19.39], [-9.75, -2.7, 19.29], [-7.62, -2.64, 19.99], [-7.64, -0.29, 7.3], [-5.63, -1.5, 7.3], [-3.65, -2.69, 8.23], [-5.69, -2.69, 8.89], [-4.61, -0.9, 8.9], [-6.64, -0.9, 9.5], [-4.66, -2.09, 10.63], [-8.61, 0.3, 10.63], [-6.64, -0.9, 11.81], [-4.61, -0.9, 12.37], [-5.69, -2.69, 12.37], [-3.66, -2.69, 12.94], [-7.64, -0.29, 14.11], [-5.63, -1.5, 14.11], [-3.66, -2.71, 15.27], [-5.69, -2.7, 15.84], [-4.61, -0.91, 15.84], [-6.63, -0.91, 16.43], [-4.65, -2.1, 17.54], [-8.58, 0.27, 17.56], [-6.63, -0.85, 18.84], [-4.61, -0.91, 19.27], [-5.66, -2.69, 19.33], [-3.64, -2.73, 19.69], [-3.58, -0.29, 7.3], [-7.53, 2.09, 7.3], [-5.55, 0.9, 8.23], [-7.59, 0.9, 8.89], [-6.5, 2.7, 8.9], [-2.57, -0.9, 9.5], [-6.56, 1.5, 10.63], [-4.55, 0.3, 10.63], [-2.57, -0.9, 11.81], [-6.5, 2.69, 12.37], [-7.59, 0.9, 12.37], [-5.55, 0.9, 12.94], [-3.58, -0.29, 14.11], [-7.53, 2.09, 14.11], [-5.55, 0.9, 15.3], [-7.59, 0.88, 15.85], [-6.5, 2.71, 15.84], [-2.57, -0.9, 16.4], [-6.54, 1.51, 17.58], [-4.57, 0.28, 17.58], [-2.57, -0.9, 18.74], [-6.5, 2.7, 19.26], [-7.54, 0.97, 19.29], [-5.56, 0.89, 20.04], [-13.87, -3.89, 7.3], [-11.86, -5.1, 7.3], [-9.88, -6.29, 8.23], [-3.52, 0.9, 8.89], [-10.83, -4.49, 8.9], [-12.87, -4.49, 9.5], [-10.89, -5.68, 10.63], [-8.88, -6.89, 10.63], [-4.47, 2.69, 11.81], [-10.83, -4.49, 12.37], [-3.52, 0.9, 12.37], [-1.49, 0.9, 12.94], [-5.48, 3.3, 14.11], [-11.86, -5.1, 14.11], [-9.88, -6.27, 15.27], [-3.52, 0.91, 15.85], [-10.84, -4.49, 15.85], [-12.87, -4.48, 16.44], [-10.92, -5.66, 17.57], [-0.49, 0.3, 17.54], [-4.47, 2.64, 18.84], [-10.77, -4.39, 19.4], [-3.57, 0.82, 19.29], [-9.9, -6.25, 19.69], [-9.81, -3.89, 7.3], [-7.8, -5.1, 7.3], [-11.78, -2.69, 8.23], [-7.85, -6.29, 8.89], [-6.77, -4.49, 8.9], [-8.8, -4.49, 9.5], [-6.82, -5.68, 10.63], [-10.78, -3.3, 10.63], [-8.8, -4.49, 11.81], [-6.77, -4.49, 12.37], [-7.85, -6.29, 12.37], [-11.78, -2.69, 12.94], [-9.81, -3.89, 14.11], [-7.8, -5.1, 14.11], [-11.78, -2.69, 15.3], [-7.85, -6.28, 15.85], [-6.77, -4.49, 15.87], [-8.81, -4.49, 16.46], [-6.84, -5.69, 17.62], [-10.79, -3.3, 17.61], [-8.75, -4.42, 18.84], [-6.76, -4.48, 19.3], [-7.88, -6.31, 19.34], [-11.89, -2.75, 19.97], [-7.05, 1.78, 31.2], [-4.66, 2.38, 30.29], [-6.15, 3.28, 28.29], [-5.56, 0.88, 27.33], [-4.67, 2.37, 25.38], [-7.06, 1.79, 24.4], [-2.58, -0.91, 22.39], [-7.91, 0.19, 21.49], [-4.07, -0.02, 31.2], [-1.68, 0.58, 30.29], [-3.17, 1.48, 28.29], [-2.58, -0.91, 27.33], [-1.68, 0.58, 25.38], [-4.06, -0.02, 24.4], [-5.56, 0.89, 22.45], [-5.08, -1.52, 21.49], [-5.88, -3.01, 31.2], [-3.48, -2.41, 30.29], [-4.97, -1.51, 28.29], [-10.35, -0.31, 27.33], [-3.48, -2.4, 25.38], [-5.87, -3.0, 24.45], [-7.39, -2.14, 22.5], [-6.78, -4.51, 21.63], [-8.86, -1.21, 31.2], [-6.46, -0.62, 30.29], [-7.95, 0.29, 28.29], [-7.37, -2.11, 27.33], [-6.46, -0.6, 25.38], [-8.85, -1.2, 24.45], [-10.34, -0.29, 22.49], [-9.76, -2.72, 21.59], [-7.68, -6.0, 31.2], [-11.25, -1.81, 30.29], [-6.78, -4.5, 28.29], [-12.15, -3.31, 27.33], [-11.25, -1.81, 25.39], [-7.68, -6.01, 24.45], [-9.18, -5.13, 22.5], [-6.05, 3.29, 21.5], [-10.66, -4.21, 31.2], [-8.27, -3.61, 30.29], [-9.76, -2.71, 28.29], [-9.17, -5.1, 27.33], [-8.27, -3.6, 25.39], [-10.66, -4.21, 24.45], [-12.13, -3.28, 22.51], [-3.21, 1.58, 21.5]], "largest_force_eV_per_A": 0.07}, "notes_on_the_results": {"warnings": ["Alone, the slab of NbAs has rearranged, moving an atom of Nb by 2.1 Å. Its bare levels are that slab's, and the work is measured against it.", "The new slab is one more start, and not a search of the face's reconstructions, and the second joined cell is one more placing. A lower joined cell would have a higher work, and could have another line-up and dipole. The comparison with measurements had each search's own bare slabs and joined cell, so it doesn't test a work that is found this way.", "The pairs of endings were ranked before this one was started again, and another could come first if it were too. The standard errors don't allow for that."]}, "run_times": ["structure search with the learned potential PET-MAD and D3 (168 atoms): 190 s on 16 vCPUs (Intel Xeon).", "r²SCAN+rVV10 relaxation of a slab in our DFT code, 5 runs (48 to 168 atoms): 50 to 1,251 s each on 16 vCPUs (AMD EPYC).", "r²SCAN+rVV10 single point of a slab in our DFT code, 2 runs (168 atoms): 321 to 537 s each on 60 vCPUs (AMD EPYC, Intel Xeon).", "r²SCAN+rVV10 single point of a slab in our DFT code, 3 runs (48 to 120 atoms): 20 to 305 s each on 16 vCPUs (AMD EPYC, Intel Xeon).", "r²SCAN+rVV10 single point of a slab in our DFT code, 2 runs (168 atoms): 190 to 209 s each on 32 vCPUs (AMD EPYC).", "r²SCAN+rVV10 single point of a slab in our DFT code (120 atoms): 119 s on 16 vCPUs (AMD EPYC).", "r²SCAN+rVV10 single point of a slab in our DFT code, 2 runs (48 atoms): 41 to 231 s each on 8 vCPUs (AMD EPYC, Intel Xeon).", "r²SCAN+rVV10 relaxation of a slab in our DFT code (48 atoms): 79 s on 8 vCPUs (AMD EPYC).", "search of a film's placings with the learned potential PET-MAD and D3 (168 atoms): 63 s on 16 vCPUs (Intel Xeon).", "r²SCAN+rVV10 relaxation of a slab in our DFT code (168 atoms): 299 s on 32 vCPUs (AMD EPYC)."]}